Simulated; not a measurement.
{"formula": "SmRe2", "space_group": "P6_3/mmc", "property": "orbital make-up of the electronic states", "method": {"name": "r²SCAN, with Löwdin's projections of the states", "program": "our DFT code", "known_error": "In our tests on 61 crystals, our DFT code and VASP agreed within 0.05 eV on a centre and 1 point on a share nine times in ten, but another choice of orbitals often changes a share by 10 to 60% of itself, and typically moves a centre by 0.1 eV, or by 0.3 for an early metal's d and 0.7 for a metal's p."}, "notes": ["Our DFT code projects the states on free atoms' orbitals, made orthogonal by Löwdin's method, and our own script averages over energy, so counts and shares are approximate.", "A shell's centre is the mean energy of the middle 80% of its filled states, over all its element's atoms, and its marks are the means around their 10% and 90% points. Its count includes its share of the bonds, so a formally empty shell has one too.", "Energies are from the Fermi level, and states are counted down to −12 eV, or −17 for Sm 5d. A shell may have gaps between its marks, so its centre is a mean and needn't be a level. Weight in a distant band can pull a mark far out, and the centre too.", "Densities of states are of both spins, and are converged to about 5%, except beside narrow peaks and in dips. Those at the Fermi level are averaged over about 0.1 eV, so beside a steep edge they take in its tail.", "The rest of the states lies in shells that aren't named, such as most elements' outer s, or in no orbital, as between the atoms. Most metals' empty p shells aren't projected on, so their neighbours' counts and shares take in part of that weight.", "The d shell of Sm is wide enough to take in part of the neighbours' states, so its weight in the filled states and at the Fermi level can be too high.", "These states are calculated without spin–orbit coupling, which would split Re 5d.", "The remaining notes are on the crystal's structure and ground state.", "Sm is calculated as trivalent, with its 4f electrons held in the core, so their moment and levels are left out. Its PAW file is pslibrary's, regenerated with an added f projector that was set by agreement with VASP.", "The ground state's values with spin–orbit coupling are our DFT code's without it, plus the changes that VASP finds in r²SCAN, since our DFT code can't add it with our PAW files that hold 4f electrons in the core."], "values": {"filled_shells": {"Sm 5d": {"electrons_per_atom": 2.3, "centre_eV": -2.4, "lower_mark_eV": -4.9, "upper_mark_eV": -0.6}, "Re 5d": {"electrons_per_atom": 5.9, "centre_eV": -2.66, "lower_mark_eV": -4.6, "upper_mark_eV": -0.8}}, "states_at_the_fermi_level_per_eV_per_atom": 0.78, "mean_states_per_eV_per_atom_in_ranges_from_the_fermi_level": {"−1.5 to 0 eV": 0.85, "−0.3 to 0 eV": 0.43, "0 to 0.3 eV": 1.01, "0 to 1.5 eV": 0.9}, "shares_at_the_fermi_level_percent": {"Re 5d": 74, "Sm 5d": 15, "the rest": 10}, "states_at_the_fermi_level_per_eV_per_atom_of_its_element": {"Sm 5d": 0.36, "Re 5d": 0.86}}, "structure": {"cell": {"a": 5.454, "c": 8.874}, "sites": [["Sm", "4f", "1/3", "2/3", 0.0619], ["Re", "2a", 0, 0, 0], ["Re", "6h", 0.8299, 0.6598, 0.25]], "relaxed_in": "r²SCAN", "starting_structure": "a calculated one from the Materials Project"}, "ground_state": {"method": "r²SCAN", "program": "our DFT code", "energy_above_hull_meV_per_atom": 0, "magnetic_order_without_4f_moments": "none"}, "notes_on_the_results": {"notes": ["Within 1.5 eV of the Fermi level the density of states, per eV and atom and averaged over about 0.1 eV, is highest (1.10) at −1.30 eV. Within 1.5 eV of the Fermi level it is lowest (0.38) at −0.20 eV."]}, "run_times": {"this_property": ["Our DFT code, r²SCAN single point with density of states (12 atoms, 256 k-points, 1,568-point k-mesh for the density of states): 25 s on 16 vCPUs (AMD EPYC)."]}}